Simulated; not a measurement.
{"subject": "Segregation of F to the coherent interface of W(001) with TiN(001)", "series": ["Guests at the coherent interface of W(001) with TiN(001), in which the guest changes", "F at the interfaces of W (bcc), in which the other material or the faces that meet changes"], "method": "Plane-wave PAW r²SCAN, at a cutoff of 570 eV, with no spin–orbit coupling, zero-point energy or entropy. The periodic cell has 136 sites and one guest for every 0.80 nm² of the interface, 9.0 Å from its images. Its size is fixed, and its second interface, whose atoms are held, is 15.0 Å away across the W. The learned potential PET-MAD proposed forms at the interface from 43 starts. r²SCAN relaxed 8 of those forms, mostly the likeliest to be lowest. The perfect crystal, in a cell of 128 sites, was searched likewise. The starts had the guest both on sites and in holes, and an atom that it replaces goes to the perfect crystal. A guest beside a vacancy wasn't tried, and a large one may lie lower there. Nor was it tried on the sites of the TiN or inside that, where it may lie lower. Relaxations ran to 0.015 eV/Å, looser than the program's default, on 5 k-points with a Gaussian smearing of 0.25 eV. Each energy is a single point on 32 k-points, at a smearing of 0.15 eV, with a search for lower electronic states, extrapolated to no smearing. In those the program solves a few k-points and interpolates to the rest, which isn't its default, and the search's trials take a coarser mesh. The other cells' meshes are about as dense. The other methods are such single points on r²SCAN's lowest structures, scaled to their own volume of W: PBEsol (510 eV, lengths × 0.9952) and RPBE (510 eV, lengths × 1.0091). Neighbours are an element's atoms up to 1.25 times as far as its nearest. A segregation energy is a form's energy less that of the guest's lowest form in the perfect crystal, so a negative one means that the interface binds it. Whether the guest would dissolve or precipitate isn't tested.", "known_errors": "In our tests on 6 cases at interfaces, twice the area moved the lowest segregation energy by 0.04 eV on average (8% of the mean size, and at most 0.11 eV), and the change in the work of separation by 0.07 eV on average (8% of the mean size, and at most 0.18 eV). Harder searches on other potentials found a form over 0.05 eV lower, in the bulk or at the interface, in none of 20 random cases, and on the faces in 4 of 20. None of those tests had a compound wire or SiO2. ", "lab_check": "Too few measurements could be compared to pass or fail our segregation energies at interfaces. Against the only one, a loosely measured enthalpy at Al's interface with Al₂O₃, r²SCAN bound the guest too weakly, by 57% of the measured size.", "clean_interface": {"method": "r²SCAN", "surface_cells_of_wire_and_partner": [1, 1], "angle_between_their_shortest_lattice_vectors_deg": 0.0, "wire_strain_percent": 0, "partner_principal_strains_percent": [5.9, 5.9], "wire_thickness_A": 15.0, "partner_thickness_A": 8.7, "wire_atoms_in_a_full_layer": 8, "wire_atoms_added_at_the_interface": 0, "wires_outer_layers": [{"atoms": 8, "spacing_from_the_partners_first_layer_A": 1.96}], "pairs_across_the_interface": {"W-N": {"shortest_A": 2.02, "within_2.8_A": {"pairs_per_nm2": 10.0, "mean_A": 2.02}}, "W-Ti": {"shortest_A": 2.93, "within_3.86_A": {"pairs_per_nm2": 49.8, "mean_A": 3.03}}}, "work_of_separation_J_m2": 5.52, "work_of_parting_one_layer_within_the_wire_J_m2": 8.36, "found_by": "learned potentials' searches over translations and the number of the wire's atoms, with the lowest forms relaxed in r²SCAN. The orientation and termination were chosen, and the interface was kept sharp."}, "doubts": ["Some of these results are doubtful; see the notes after them."], "in_the_perfect_crystal": [{"form": "in place of W", "r²SCAN": {"site_without_the_guest": {"neighbours": "14 W at a mean 2.92 Å", "Voronoi_volume_A3": 15.9}, "guest_off_that_site_A": 1.06, "guest_to_neighbours_A": {"W": [2.19, 2.34, 2.34, 2.34, 2.34]}, "guest_Voronoi_volume_A3": 14.9, "largest_move_of_the_host_A": 0.08, "guest_Bader_charge_e": -0.79}}, {"form": "interstitial", "r²SCAN": {"nearest_site_of_the_clean_cell_A": 1.77, "guest_to_neighbours_A": {"W": [2.01, 2.01, 2.02, 2.02]}, "guest_Voronoi_volume_A3": 10.8, "largest_move_of_the_host_A": 0.25, "guest_Bader_charge_e": -0.84, "above_the_lowest_eV": 0.59}}], "at_the_interface": [{"form": "near a site of N, whose atom it has pushed into a hole, 1.3 Å from the plane, towards the TiN", "such_places_per_nm2": 9.96, "note": "The guest or the wire has displaced an atom of the other material, so the interface is no longer sharp.", "r²SCAN": {"site_without_the_guest": {"neighbours": "5 Ti at a mean 2.19 Å and 1 W at a mean 2.02 Å", "Voronoi_volume_A3": 10.0}, "guest_off_that_site_A": 0.71, "guest_to_neighbours_A": {"Ti": [2.06, 2.07, 2.07], "N": [2.31, 2.57, 2.57, 2.58], "W": [2.43]}, "guest_Voronoi_volume_A3": 10.9, "largest_move_of_the_host_but_for_the_pushed_atom_A": 0.41, "guest_Bader_charge_e": -0.84, "segregation_energy_eV": -2.27}}, {"form": "interstitial, 0.2 Å from the plane, towards the TiN", "such_places_per_nm2": 9.96, "r²SCAN": {"nearest_site_of_the_clean_cell_A": 1.76, "guest_to_neighbours_A": {"Ti": [2.02, 2.02], "W": [2.1, 2.1], "N": [2.2, 2.2]}, "guest_Voronoi_volume_A3": 10.2, "largest_move_of_the_host_A": 0.43, "guest_Bader_charge_e": -0.81, "segregation_energy_eV": -2.11}}, {"form": "interstitial, on the plane", "such_places_per_nm2": 9.96, "r²SCAN": {"nearest_site_of_the_clean_cell_A": 1.76, "guest_to_neighbours_A": {"Ti": [2.02, 2.02], "W": [2.1, 2.1], "N": [2.2, 2.21]}, "guest_Voronoi_volume_A3": 10.2, "largest_move_of_the_host_A": 0.42, "guest_Bader_charge_e": -0.81, "segregation_energy_eV": -2.07}}, {"form": "interstitial, 0.5 Å from the plane", "such_places_per_nm2": 19.92, "r²SCAN": {"nearest_site_of_the_clean_cell_A": 1.66, "guest_to_neighbours_A": {"Ti": [1.98], "W": [2.07, 2.07, 2.19], "N": [2.45, 2.45]}, "guest_Voronoi_volume_A3": 10.7, "largest_move_of_the_host_A": 0.35, "guest_Bader_charge_e": -0.83, "segregation_energy_eV": -1.59}}, {"form": "interstitial, 0.5 Å from the plane", "such_places_per_nm2": 19.92, "r²SCAN": {"nearest_site_of_the_clean_cell_A": 1.65, "guest_to_neighbours_A": {"Ti": [1.98], "W": [2.06, 2.07, 2.2], "N": [2.44, 2.45]}, "guest_Voronoi_volume_A3": 10.7, "largest_move_of_the_host_A": 0.36, "guest_Bader_charge_e": -0.83, "segregation_energy_eV": -1.57}}, {"form": "in place of W, 1.9 Å from the plane (the tightest site)", "such_places_per_nm2": 9.96, "r²SCAN": {"site_without_the_guest": {"neighbours": "1 N at a mean 2.02 Å and 9 W at a mean 2.95 Å", "Voronoi_volume_A3": 15.2}, "guest_off_that_site_A": 0.93, "guest_to_neighbours_A": {"W": [2.22, 2.32, 2.34, 2.34, 2.35], "N": [2.94]}, "guest_Voronoi_volume_A3": 14.4, "largest_move_of_the_host_A": 0.13, "guest_Bader_charge_e": -0.8, "segregation_energy_eV": -0.62}}], "lowest_form": {"segregation_energy_eV": {"r²SCAN": -2.11, "PBEsol": -1.94, "RPBE": -1.83}, "agreement": "The methods agree on the sign. In r²SCAN, PBEsol and RPBE the interface binds the guest. They span 0.28 eV, or 13% of the largest."}, "cohesion": {"method": "The cell is parted between its two materials by 13 Å of vacuum, with a dipole correction, and relaxed. The change in the work of separation is the guest's energy on the faces less that in its lowest form at the interface (Rice and Wang's measure), so a positive one strengthens it and a negative one embrittles it. This is ideal brittle parting, with no plasticity, and it matters only as far as the guest gathers there. r²SCAN relaxed 3 of the potential's forms on the faces. The two materials stay joined at the cell's second interface.", "lab_check": "This sort missed its lab check, of the sign of a guest's effect on adhesion. With the guest in the lowest form that counted on either face, r²SCAN (in some cases r²SCAN+rVV10) had the right sign in 12 of 13 cases where it lowers a measured adhesion, and in 6 of 11 where it raises one (3 of 11 before we found values on oxides' faces unsound, and stopped counting them). With the guest kept on the wire's face those were 9 of 13 and 9 of 11. Most of the measurements are loose, and a bare face can be far more reactive than a real one.", "doubts": ["Some of these results are doubtful; see the notes after them."], "with_the_guest_on_the_face_of_the_wire": {"form": "1.9 Å beyond the outermost plane of the face of W, with one W site left empty 3.5 Å away", "r²SCAN": {"site_without_the_guest": {"neighbours": "7 W at a mean 2.78 Å"}, "guest_off_that_site_A": 3.45, "guest_to_neighbours_A": {"W": [1.89]}, "largest_move_of_the_host_A": 0.48, "guest_Bader_charge_e": -0.69, "change_in_work_function_eV": 0.18, "segregation_energy_eV": -6.85}, "change_in_work_of_separation_eV_per_guest": {"r²SCAN": -4.73, "PBEsol": -4.66, "RPBE": -4.94}, "at_this_coverage": {"r²SCAN": {"J_m2": -0.94, "percent_of_the_clean_work": -17.1}}, "agreement": "The methods agree on the sign. In r²SCAN, PBEsol and RPBE it lowers the work of this parting, which isn't the easiest. They span 0.28 eV, or 6% of the largest."}, "with_the_guest_on_the_face_of_the_other_material": {"form": "added, 1.9 Å beyond the outermost plane of the face of TiN", "r²SCAN": {"guest_to_neighbours_A": {"Ti": [1.82]}, "largest_move_of_the_host_A": 0.33, "guest_Bader_charge_e": -0.7, "change_in_work_function_eV": 0.81, "segregation_energy_eV": -6.95}, "change_in_work_of_separation_eV_per_guest": {"r²SCAN": -4.84, "PBEsol": -4.6, "RPBE": -4.98}, "at_this_coverage": {"r²SCAN": {"J_m2": -0.97, "percent_of_the_clean_work": -17.5}}, "agreement": "The methods agree on the sign. In r²SCAN, PBEsol and RPBE it lowers the work of separation of the interface. They span 0.38 eV, or 8% of the largest."}, "notes_on_the_results": {"doubts": ["In r²SCAN, on the faces, the cell without the guest is magnetic, which may be an artefact."]}}, "structure": {"about": "The lowest form at the interface, relaxed in r²SCAN, in Å, from the guest outwards. The interface is normal to z.", "cell": [[6.338, 6.338, 0.0], [-6.338, 6.338, 0.0], [0.0, 0.0, 23.687]], "atoms": "F 0.00 0.00 0.00; Ti -1.85 0.00 0.82; Ti 1.85 -0.01 0.82; W 0.00 1.77 -1.14; W 0.00 -1.77 -1.14; N 0.01 2.01 0.90; N 0.00 -2.01 0.90; W 1.57 0.00 -2.68; W -1.57 0.00 -2.68; N 1.61 -0.02 2.83; N -1.61 0.02 2.83; Ti -0.01 1.76 2.83; Ti 0.02 -1.76 2.83; N 3.18 1.57 0.89; N -3.17 -1.57 0.89; N -3.18 1.58 0.88; N 3.18 -1.58 0.88; Ti -1.61 3.25 0.76; W -3.15 1.58 -1.16; Ti 1.61 -3.25 0.76; W -3.15 -1.58 -1.16; W 3.15 -1.58 -1.16; W 3.15 1.58 -1.16; Ti 1.61 3.26 0.76; Ti -1.60 -3.26 0.77; W 1.59 3.19 -2.67; W -1.59 -3.19 -2.67; W 1.59 -3.19 -2.67; W -1.59 3.19 -2.67; W 0.00 -1.59 -4.28; W 0.00 1.59 -4.28; N -1.59 3.20 2.88; N 1.59 -3.20 2.88; Ti -3.21 1.60 2.87; N -1.59 -3.21 2.88; N 1.59 3.21 2.88; Ti 3.21 -1.60 2.87; Ti 3.22 1.60 2.88; Ti -3.21 -1.60 2.88; Ti -4.78 0.00 0.75; Ti 4.78 0.00 0.75; N 0.00 4.81 0.87; N 0.00 -4.81 0.87; W 0.00 -4.78 -1.16; W 0.00 4.78 -1.16; Ti -1.51 -0.03 4.93; Ti 1.52 0.02 4.93; N 0.03 1.57 4.95; N -0.02 -1.57 4.95; W -4.74 0.00 -2.67; W 4.74 0.00 -2.66; W -3.16 1.58 -4.29; W 3.16 1.58 -4.29; W -3.16 -1.58 -4.29; W 3.16 -1.58 -4.29; N -4.76 -0.01 2.88; N 4.76 0.00 2.88; Ti 0.01 4.80 2.86; Ti 0.00 -4.80 2.86; W -1.58 0.00 -5.85; W 1.58 0.00 -5.85; Ti 1.62 3.10 4.97; Ti -1.61 -3.11 4.97; N -3.13 -1.61 4.97; N 3.14 1.61 4.97; N -3.19 1.61 4.97; N 3.20 -1.61 4.97; Ti -1.62 3.21 4.97; Ti 1.62 -3.21 4.97; W 0.00 4.76 -4.29; W 0.00 -4.76 -4.29; W -1.58 3.17 -5.85; W 1.58 -3.17 -5.85; W 1.58 3.17 -5.85; W -1.58 -3.17 -5.85; N -0.03 4.79 4.97; N 0.03 -4.79 4.97; Ti -4.80 0.05 4.98; Ti 4.80 -0.05 4.98; N -1.68 0.10 6.94; N 1.69 -0.10 6.94; Ti -0.09 1.67 7.00; Ti 0.09 -1.67 7.00; W 4.75 0.00 -5.85; W -4.75 0.00 -5.85; W 0.00 1.58 -7.44; W 0.00 -1.58 -7.44; N -1.48 3.07 6.94; N 1.49 -3.07 6.94; Ti -3.08 1.50 7.00; Ti 3.08 -1.50 7.00; N 1.49 3.27 6.94; N -1.48 -3.27 6.94; Ti -3.25 -1.50 7.00; Ti 3.26 1.50 7.00; W -3.17 -1.59 -7.44; W 3.17 1.59 -7.44; W -3.17 1.59 -7.44; W 3.17 -1.59 -7.44; N -4.65 -0.10 6.94; N 4.66 0.10 6.94; Ti 0.09 4.66 7.00; Ti -0.09 -4.67 7.00; W 0.00 4.76 -7.44; W 0.00 -4.76 -7.44; W -1.58 0.00 -9.02; W 1.58 0.00 -9.02; W -1.58 3.17 -9.02; W 1.59 3.17 -9.02; W 1.59 -3.17 -9.02; W -1.58 -3.17 -9.02; W 0.22 1.37 9.98; W -0.21 -1.37 9.98; W -4.75 0.00 -9.02; W 4.75 0.00 -9.02; W -2.95 -1.80 9.98; W 2.95 1.80 9.98; W -3.38 1.80 9.98; W 3.39 -1.80 9.98; W 0.01 1.58 -10.60; W -0.01 -1.58 -10.60; W -0.21 4.97 9.98; W 0.22 -4.97 9.98; W 3.16 1.59 -10.60; W -3.16 -1.59 -10.60; W -3.17 1.59 -10.60; W 3.18 -1.59 -10.60; W -0.01 4.76 -10.60; W 0.01 -4.76 -10.60; W 1.62 -0.04 11.50; W -1.62 0.03 11.51; W -1.55 3.13 11.50; W 1.55 -3.14 11.50; W 1.55 3.20 11.50; W -1.55 -3.20 11.50; W -4.72 -0.04 11.50; W 4.72 0.03 11.50"}, "notes_on_the_results": {"doubts": ["A form at the interface that relaxed about 0.2 eV lower isn't counted, since in it the materials mixed."]}, "run_times": ["relaxations with the learned potential PET-MAD, which propose the guest's sites, 3 runs (128 to 136 atoms): 52 to 235 s each on 16 vCPUs (AMD EPYC, Intel Xeon).", "r²SCAN relaxation, 14 runs (128 to 137 atoms): 159 to 823 s each on 8 vCPUs (AMD EPYC).", "r²SCAN single point, with a search for lower electronic states, in the DFT code, 3 runs (128 to 136 atoms): 39 to 211 s each on one H200.", "r²SCAN single point, with a search for lower electronic states, in the DFT code, 9 runs (128 to 137 atoms): 396 to 1,041 s each on 16 vCPUs (AMD EPYC).", "PBEsol stresses of the perfect crystal, for its lattice, in the DFT code (1 atoms): 4 s on 16 vCPUs (AMD EPYC).", "PBEsol single point, with a search for lower electronic states, in the DFT code, 6 runs (128 to 137 atoms): 17 to 60 s each on one H200.", "RPBE stresses of the perfect crystal, for its lattice, in the DFT code (1 atoms): 5 s on 16 vCPUs (AMD EPYC).", "RPBE single point, with a search for lower electronic states, in the DFT code, 7 runs (128 to 137 atoms): 18 to 71 s each on one H200.", "PBEsol single point, with a search for lower electronic states, in the DFT code (136 atoms): 29 s on one H100.", "r²SCAN relaxation, 6 runs (136 to 137 atoms): 24 to 37 s each on one H200.", "r²SCAN relaxation (135 atoms): 28 s on one H100.", "r²SCAN relaxation (135 atoms): 2,828 s on 16 vCPUs (Intel Xeon).", "r²SCAN single point, with a search for lower electronic states, in the DFT code, in which at least one calculation stopped for want of memory (136 atoms): 4,741 s on 16 vCPUs (AMD EPYC).", "r²SCAN single point, with a search for lower electronic states, in the DFT code (137 atoms): 184 s on one H100."]}